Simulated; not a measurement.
{"formula": "Ba3WO5Cl2", "space_group": "Cmcm", "property": "orbital make-up of the electronic states", "method": {"name": "r²SCAN, with Löwdin's projections of the states", "program": "our DFT code", "known_error": "In our tests on 61 crystals, our DFT code and VASP agreed within 0.05 eV on a centre and 1 point on a share nine times in ten, but another choice of orbitals often changes a share by 10 to 60% of itself, and typically moves a centre by 0.1 eV, or by 0.3 for an early metal's d and 0.7 for a metal's p."}, "notes": ["Our DFT code projects the states on free atoms' orbitals, made orthogonal by Löwdin's method, and our own script averages over energy, so counts and shares are approximate.", "A shell's centre is the mean energy of the middle 80% of its filled states, over all its element's atoms, and its marks are the means around their 10% and 90% points. Its count includes its share of the bonds, so a formally empty shell has one too.", "What a shell has below the lowest energy that is counted, as in the 2s bands of N, O and F, is left out, so its count can be short.", "Energies are from the valence-band top, and states are counted down to −12 eV, or −17 for Ba 5p. A shell may have gaps between its marks, so its centre is a mean and needn't be a level. Weight in a distant band can pull a mark far out, and the centre too.", "The shares of the highest filled and the lowest empty state are means over any states that are degenerate with them. Those within 0.3 eV can differ, since a flatter band nearby can outweigh that state.", "The rest of the states lies in shells that aren't named, such as most elements' outer s, or in no orbital, as between the atoms. Most metals' empty p shells aren't projected on, so their neighbours' counts and shares take in part of that weight.", "The empty d shell of Ba is projected on for the shares, and not for the counts.", "The d shell of Ba is wide enough to take in part of the neighbours' states, so its weight in the filled states can be too high.", "These states are calculated without spin–orbit coupling, which would split Ba 5p and W 5d.", "The remaining notes are on the crystal's structure and ground state.", "In a wide-gap oxide of Ti, V, Nb, Ta, Mo or W, the gap in r²SCAN is typically 0 to 15% below the measured edge of absorption, by our tests."], "values": {"filled_shells": {"Ba 5p": {"electrons_per_atom": 5.9, "centre_eV": -10.62, "lower_mark_eV": -11.0, "upper_mark_eV": -9.6}, "W 5d": {"electrons_per_atom": 3.1, "centre_eV": -3.82, "lower_mark_eV": -4.0, "upper_mark_eV": -3.5}, "O 2p": {"electrons_per_atom": 5.1, "centre_eV": -2.0, "lower_mark_eV": -3.9, "upper_mark_eV": -0.6}, "Cl 3p": {"electrons_per_atom": 5.8, "centre_eV": -1.94, "lower_mark_eV": -2.6, "upper_mark_eV": -1.3}}, "shares_within_0.3_eV_of_the_valence_band_top_percent": {"O 2p": 93, "Ba 5d": 4, "Cl 3p": 1, "the rest": 2}, "shares_within_0.3_eV_of_the_conduction_band_bottom_percent": {"W 5d": 63, "O 2p": 24, "Ba 5d": 9, "the rest": 4}, "shares_of_the_highest_filled_state_percent": {"O 2p": 95, "Ba 5d": 2, "Cl 3p": 1, "the rest": 2}, "shares_of_the_lowest_empty_state_percent": {"W 5d": 61, "O 2p": 21, "Ba 5d": 14, "the rest": 3}}, "structure": {"cell": {"a": 5.816, "b": 13.822, "c": 11.526}, "sites": [["Ba", "4c", 0, 0.0933, 0.25], ["Ba", "8f", 0, 0.3478, 0.0428], ["W", "4c", 0, 0.7563, 0.25], ["O", "4c", 0, 0.8825, 0.25], ["O", "16h", 0.2229, 0.2792, 0.637], ["Cl", "4a", 0, 0, 0], ["Cl", "4c", 0, 0.5065, 0.25]], "relaxed_in": "r²SCAN", "starting_structure": "a calculated one from the Materials Project"}, "ground_state": {"method": "r²SCAN", "program": "our DFT code", "energy_above_hull_meV_per_atom": 0, "magnetic_order": "none"}, "notes_on_the_results": {"notes": ["The highest energy at which Ba 5p holds most of the states is −10.09 eV, and the next band begins 5.90 eV above that."]}, "run_times": {"this_property": ["Our DFT code, r²SCAN single point with density of states, 2 runs (22 atoms, 75 k-points, 605-point k-mesh for the density of states): 44 to 50 s each on 16 vCPUs (AMD EPYC).", "Of these, the runs added for the analysis of the shells (methods run: r²SCAN) used 12 vCPU-minutes.", "Of these, the runs added for the analysis of the band edges (methods run: r²SCAN) used 13 vCPU-minutes.", "A calculation may also rest on runs that weren't added for it."]}}